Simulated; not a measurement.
{"formula": "K3Ba2WO6", "space_group": "P-1", "property": "magnetic ground state among collinear orders", "method": {"name": "r²SCAN+U (U = 3 eV on W)", "program": "dft", "known_error": "On oxides and halides with a U in our tests, it told rightly whether a magnet has a net moment or is an antiferromagnet in 158 of 184, missed measured ordered moments by 0.3 μB on average, and gave an order to 10 of 11 that really have none. Its competing phases and elements may have used any of our builds. Put on one zero, their energies agreed within 0.13 meV per atom in nine of ten, but about one magnetic run in fifty ended in another state."}, "notes": ["The moments are spins alone, and a site's is that within a sphere whose radius is about 0.4 of its atom's shortest bond. That holds only a third to three quarters of a 4d or 5d ion's spin.", "A label such as O2 counts that element's sites, in the structure's order.", "The values with spin–orbit coupling rest on a further run, with no atom moved and the spins started along c. All the others leave it out.", "The gap in r²SCAN+U may be too narrow, but a U on Mo or W can also open a gap in a crystal that is really a metal.", "The magnetic orders were compared without spin–orbit coupling, which is strong on W, and can change which is lowest.", "A U can give moments to a compound with one d electron that really has none, as it does the metal SrVO₃, and VO₂, whose ions really pair.", "With a U, an order of the d orbitals can distort a crystal far more than it really does."], "caution": "Some of these results are doubtful; see the notes after them.", "structure": {"cell": {"a": 6.342, "b": 6.378, "c": 6.454, "alpha": 80.35, "beta": 70.77, "gamma": 60.8}, "sites": [["K", "1a", 0, 0, 0], ["K", "2i", 0.3567, 0.3042, 0.9963], ["Ba", "2i", 0.1695, 0.6666, 0.5005], ["W", "1f", 0.5, 0, 0.5], ["O", "2i", 0.1948, 0.2442, 0.6859], ["O", "2i", 0.2887, 0.0051, 0.3115], ["O", "2i", 0.4357, 0.7308, 0.6954]], "relaxed_in": "r²SCAN+U (U = 3 eV on W)", "starting_structure": "a calculated one from the Alexandria database"}, "values": {"magnetic_order": "ferromagnetic", "kind_of_order_is_decided_in_this_method": false, "net_moment_μB_per_formula_unit": 1.0, "magnetisation_T": 0.054, "site_moments_μB": {"W": 0.44, "O2": 0.03, "O3": 0.03}, "with_spin_orbit": {"sizes_of_spin_moments_μB": {"W": 0.43}, "net_spin_moment_μB_per_formula_unit": 0.97}, "without_it_on_the_same_k_points": {"sizes_of_spin_moments_μB": {"W": 0.44}, "net_spin_moment_μB_per_formula_unit": 1.0}, "list_of_orders": [{"order": "parallel spins", "energy_meV_per_magnetic_atom": 0}, {"order": "spins opposed in all of the W–W pairs at 6.34 Å, none at 6.38 Å and none at 6.45 Å", "energy_meV_per_magnetic_atom": 0.0}, {"order": "spins opposed in none of the W–W pairs at 6.34 Å, all at 6.38 Å and none at 6.45 Å", "energy_meV_per_magnetic_atom": 0.1}, {"order": "spins opposed in none of the W–W pairs at 6.34 Å, none at 6.38 Å and all at 6.45 Å", "energy_meV_per_magnetic_atom": 0.3}]}, "ground_state": {"method": "r²SCAN+U", "program": "dft", "energy_above_hull_meV_per_atom": 77}, "notes_on_the_results": {"notes": ["By their coarse meshes of k-points, the list's energies can be several meV off.", "The lowest orders that were compared lie within 1 meV per magnetic atom of each other, so in this method the crystal would order only below about 10 K, if at all, unless other pairs of spins couple more strongly.", "The crystal's relaxation began in space group C2/m with 12 atoms in the primitive cell, and didn't keep that symmetry.", "The lowest calculated mixture of competing phases rests on the fitted energy of W, with which that metal's compounds are usually off by 0.1 eV for each of its atoms, and seldom by over 0.3. Alloys and other metal-rich compounds of W are left out in r²SCAN+U, and one of them might lower the mixture.", "The magnetic order is undecided, since the lowest states are too close to rank with confidence. One of them has opposed spins and no net moment, and the values are for another.", "This is the lowest state found from nine collinear starts. The list's distances and energies, per W, are from rougher runs with fewer k-points, on the structure relaxed from parallel spins. With the full k-points, and relaxed only where that promised a gain, the best other state lies within 0.1 meV per W of it. The list leaves out further states, from +0.3 up.", "The electrons with a U may settle in several states, and this is the lowest that a search found in this cell. The orbitals with a U have less symmetry than the starting structure, and the atoms were free to follow. A run that starts from free atoms' orbitals, with high parallel spins, ends instead in a metal. That lies 3 meV per atom above the lowest state that a search of the orbitals finds, with both on a starting guess that a learned potential had relaxed and DFT hadn't."]}}